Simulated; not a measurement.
{"material": "amorphous SiO₂/largely crystalline HfO₂ with an oxide layer of 75% Lu and 25% Ge", "family": "dipole layers between amorphous silica and largely crystalline hafnia", "design": {"dopant": "Ge", "codopant": "Lu", "share": 75}, "added_cations_1e14_per_cm2": {"Ge": 1.81, "Lu": 5.44}, "method": "Learned potentials made this structure. NEP89 quenched the two films, and PET-MAD relaxed them, and then, with every mass set to 25 u, melted the middle of the stack at 5000 K, held it at 3200 K for 4.5 ps, cooled it to 1400 K in 9 ps and then to 100 K, and relaxed it. r²SCAN at 500 eV (PAW, Γ point, dipole correction) then relaxed it for up to 12 steps, towards 0.12 eV/Å. Atoms tagged 0 stayed where the potentials put them, and those tagged 2 moved as one body. The undoped stacks' and crystalline oxides' values were calculated beforehand in the DFT code, with the same PAW files. A threshold shift is the vacuum step of a blank, which is the same stack with a layer of HfO₂, less this stack's.", "check_against_measurements": "This method missed its check: for six elements, differences between mean shifts were 0.32 V off, where 0.25 was allowed and predicting no change gives 0.44. That supports a large change's direction, and not its size. The other quantities are unchecked. No measured shift was compared for Ge. No measured shift was compared for Lu.", "limits": "There is no silicon channel, gate metal or fixed charge, and the layer was put at the interface by hand. The potentials have no explicit long-range electrostatics. PET-MAD's energies favour large dipoles more than r²SCAN's do, so it probably exaggerates differences between layers. The slab's free faces can set its gap. The melt's height is fixed by an assumed volume for each oxide, which the added thickness mostly repeats.", "note": "This is one small glass. Its step scatters from glass to glass by 0.6 to 1.2 V, depending on the layer, so only the mean of many is a prediction. A state's shares are as the DFT code divides it among the atoms, and another division would give other shares.", "zero_of_the_shifts": "The blank only adds HfO₂ to HfO₂, which should shift nothing, yet its vacuum step lies 0.26 ± 0.05 V from that of the stack with no layer, for an unknown cause. So the zero of these shifts is unsure by about that much, and those from the blank were mostly more negative than the measured ones. This layer's mean shift is negative from the blank and positive from the stack with no layer, so the calculation doesn't show which way it moves a threshold.", "threshold_shift_of_all_cells_V": {"mean": -0.256, "standard_error": 0.082, "cells": 127, "mean_from_the_stack_with_no_layer": 0.015}, "r2SCAN": {"vacuum_step_hafnia_less_silica_eV": -2.29, "slab_gap_eV": 3.908, "highest_filled_state_shares": {"Si": 0.02, "O": 0.92, "Hf": 0.03, "Lu": 0.04, "Ge": 0.0}, "lowest_empty_state_shares": {"Si": 0.01, "O": 0.39, "Hf": 0.6, "Lu": 0.0, "Ge": 0.0}, "threshold_shift_V": 0.746, "largest_force_left_eV_per_angstrom": 0.094, "dopants": {"Ge": {"effective_coordination_number": 3.93, "oxygen_bond_angstrom": 1.737, "share_of_its_oxygens_on_Si": 0.5, "share_of_its_oxygens_on_Hf": 0.38}, "Lu": {"effective_coordination_number": 4.7, "oxygen_bond_angstrom": 2.181, "share_of_its_oxygens_on_Si": 0.43, "share_of_its_oxygens_on_Hf": 0.57}}, "Si_O_Si_bridges": 39, "oxygens_on_one_Si": 18, "O_O_bonds": 0}, "structure_from_the_learned_potentials": {"cell_angstrom": [10.5, 10.5, 29.0], "elements": "Si O Si Si Si O O O O Si O O Si O O O O O Si O O Si O O Si Si O Si O Si O O O O Si O O Si O Si O O O Si Si O Si Si Si O Si O O O Si O O O O O O O O Si O O O O O Si O O Hf O Hf O O O O O O Hf O O O Hf Hf O Hf O O Hf Hf Hf O O Hf O Hf O O Hf Hf Hf O Hf O O O Hf O O Hf Hf Hf O O O O O O Hf O O Hf O O O O O O O O O O Hf O O Hf Hf O O O O O O Lu O O Lu O O Ge O O O Lu Lu O O Lu O Ge Lu O", "tags": "000010011100010000011100110110011101101110000110110000111001101111001000221212122212212122222111211121122122221122122121122111222221111112111111111111111111111111111", "positions_angstrom": [[8.664, 9.329, 6.21], [10.185, 8.838, 6.149], [7.684, 6.596, 6.063], [7.259, 2.282, 8.489], [8.707, 9.076, 11.05], [2.057, 10.131, 6.131], [5.978, 1.662, 7.695], [2.42, 5.455, 11.2], [5.477, 9.81, 12.957], [2.836, 2.417, 9.037], [9.453, 3.037, 5.216], [3.985, 9.291, 7.606], [4.941, 5.082, 6.236], [1.744, 10.286, 10.202], [10.035, 4.465, 7.465], [1.264, 8.725, 8.195], [8.048, 9.364, 7.73], [1.68, 3.224, 8.262], [7.469, 8.053, 8.529], [3.325, 0.165, 12.15], [3.514, 7.358, 9.415], [0.576, 1.229, 14.066], [6.226, 5.941, 5.72], [8.746, 0.332, 5.6], [5.297, 4.423, 9.222], [2.894, 6.969, 10.849], [8.416, 2.32, 7.374], [1.997, 0.816, 11.403], [4.187, 3.234, 9.215], [5.539, 1.998, 6.149], [4.389, 0.881, 5.879], [0.765, 5.727, 14.541], [9.482, 7.777, 14.902], [7.879, 1.388, 9.649], [3.386, 0.126, 6.92], [2.358, 2.155, 10.588], [0.373, 4.663, 9.898], [2.026, 5.938, 6.084], [0.777, 0.92, 12.454], [4.883, 10.442, 11.574], [6.777, 3.725, 9.034], [6.88, 1.986, 5.226], [7.811, 8.13, 5.462], [4.512, 8.522, 8.907], [0.859, 4.606, 8.379], [0.953, 3.688, 12.553], [9.491, 9.381, 15.472], [1.22, 8.806, 6.573], [0.94, 4.805, 11.404], [5.292, 5.218, 10.603], [9.922, 4.499, 5.836], [8.8, 5.603, 5.441], [1.813, 5.718, 7.684], [5.887, 7.891, 8.389], [10.032, 3.445, 20.079], [10.249, 5.76, 12.005], [8.004, 10.357, 11.751], [4.932, 5.23, 7.84], [3.539, 5.602, 5.618], [1.442, 7.815, 10.841], [8.093, 10.099, 15.531], [0.9, 5.006, 5.32], [4.79, 9.524, 10.218], [0.941, 8.992, 9.75], [7.721, 8.163, 10.124], [9.3, 8.31, 12.301], [4.967, 3.49, 5.925], [1.839, 7.519, 5.83], [9.907, 9.351, 9.987], [8.409, 1.913, 5.802], [7.998, 6.759, 7.677], [3.024, 1.074, 8.164], [6.2, 5.247, 22.258], [7.312, 3.497, 21.968], [4.622, 10.433, 19.645], [10.033, 10.494, 21.77], [6.104, 8.909, 20.135], [7.643, 1.748, 23.782], [7.483, 5.552, 13.255], [4.834, 1.744, 23.734], [10.032, 3.49, 21.766], [3.536, 10.494, 23.357], [3.549, 8.783, 19.578], [2.064, 10.493, 21.965], [7.314, 10.499, 21.968], [10.424, 10.047, 18.628], [0.949, 1.744, 22.247], [5.856, 5.299, 20.186], [0.95, 8.744, 22.249], [2.392, 8.745, 23.779], [2.391, 1.747, 23.773], [8.788, 3.494, 23.355], [0.95, 5.243, 22.248], [7.572, 6.311, 15.093], [4.213, 4.287, 14.143], [7.08, 7.864, 16.401], [6.201, 8.748, 22.256], [5.834, 3.176, 17.936], [4.35, 6.853, 19.742], [3.216, 3.288, 16.649], [4.784, 10.497, 21.774], [10.248, 6.924, 19.537], [7.314, 1.755, 18.484], [8.788, 10.496, 23.357], [7.645, 5.245, 23.784], [0.186, 7.303, 13.232], [10.086, 1.745, 23.726], [4.835, 5.246, 23.732], [2.062, 6.994, 21.966], [6.198, 1.747, 22.257], [0.741, 6.622, 17.967], [0.708, 2.338, 19.833], [3.537, 6.993, 23.358], [3.534, 3.494, 23.357], [7.074, 8.715, 18.314], [10.031, 6.993, 21.766], [4.834, 8.744, 23.729], [5.433, 7.336, 18.181], [2.391, 5.244, 23.778], [8.488, 10.493, 18.721], [0.492, 3.425, 16.911], [8.79, 6.994, 23.357], [7.644, 8.75, 23.783], [4.51, 9.113, 15.628], [5.082, 3.524, 15.926], [3.539, 1.845, 19.248], [4.783, 6.995, 21.773], [10.086, 5.242, 23.723], [4.783, 3.494, 21.774], [2.063, 3.496, 21.961], [10.086, 8.74, 23.726], [1.728, 8.229, 14.017], [0.583, 8.736, 19.993], [8.56, 7.618, 18.953], [3.186, 6.452, 16.086], [4.961, 7.206, 16.199], [0.139, 4.963, 20.057], [7.312, 6.998, 21.973], [1.965, 2.422, 18.037], [4.809, 3.631, 19.626], [1.326, 0.637, 17.795], [5.947, 0.048, 18.046], [6.044, 1.765, 20.158], [3.438, 5.095, 19.352], [5.587, 7.115, 14.224], [10.257, 9.074, 16.908], [3.766, 8.639, 13.676], [1.909, 1.835, 14.663], [5.642, 1.339, 11.302], [6.124, 10.407, 14.998], [9.9, 2.405, 14.45], [8.811, 4.647, 15.365], [7.41, 1.441, 11.313], [0.024, 10.32, 14.645], [5.737, 1.89, 15.213], [7.969, 2.767, 12.2], [5.332, 5.546, 12.692], [9.172, 4.128, 13.15], [8.655, 3.019, 19.436], [6.114, 5.322, 16.037], [1.25, 7.151, 16.078], [3.906, 7.271, 12.062], [9.492, 3.171, 16.074], [2.139, 3.955, 14.638], [8.305, 2.212, 16.82]]}, "structure_after_r2SCAN": {"cell_angstrom": [10.5, 10.5, 29.0], "elements": "Si O Si Si Si O O O O Si O O Si O O O O O Si O O Si O O Si Si O Si O Si O O O O Si O O Si O Si O O O Si Si O Si Si Si O Si O O O Si O O O O O O O O Si O O O O O Si O O Hf O Hf O O O O O O Hf O O O Hf Hf O Hf O O Hf Hf Hf O O Hf O Hf O O Hf Hf Hf O Hf O O O Hf O O Hf Hf Hf O O O O O O Hf O O Hf O O O O O O O O O O Hf O O Hf Hf O O O O O O Lu O O Lu O O Ge O O O Lu Lu O O Lu O Ge Lu O", "tags": "000010011100010000011100110110011101101110000110110000111001101111001000221212122212212122222111211121122122221122122121122111222221111112111111111111111111111111111", "positions_angstrom": [[8.664, 9.329, 6.21], [10.185, 8.838, 6.149], [7.684, 6.596, 6.063], [7.259, 2.282, 8.489], [8.696, 9.061, 11.05], [2.057, 10.131, 6.131], [5.978, 1.662, 7.695], [2.408, 5.399, 11.056], [5.48, 9.805, 12.97], [2.84, 2.417, 9.027], [9.453, 3.037, 5.216], [3.985, 9.291, 7.606], [4.941, 5.082, 6.236], [1.791, 10.237, 10.204], [10.035, 4.465, 7.465], [1.264, 8.725, 8.195], [8.048, 9.364, 7.73], [1.68, 3.224, 8.262], [7.469, 8.053, 8.529], [3.332, 0.163, 12.153], [3.501, 7.357, 9.378], [0.527, 1.21, 14.008], [6.226, 5.941, 5.72], [8.746, 0.332, 5.6], [5.299, 4.411, 9.196], [2.866, 6.926, 10.782], [8.416, 2.32, 7.374], [2.008, 0.795, 11.381], [4.196, 3.222, 9.213], [5.539, 1.998, 6.149], [4.389, 0.881, 5.879], [0.763, 5.758, 14.475], [9.442, 7.772, 14.856], [7.88, 1.361, 9.627], [3.386, 0.126, 6.92], [2.361, 2.137, 10.573], [0.314, 4.614, 9.88], [2.026, 5.938, 6.084], [0.769, 0.893, 12.409], [4.895, 10.433, 11.582], [6.782, 3.72, 9.045], [6.88, 1.986, 5.226], [7.811, 8.13, 5.462], [4.512, 8.522, 8.907], [0.859, 4.606, 8.379], [0.967, 3.688, 12.528], [9.457, 9.357, 15.441], [1.22, 8.806, 6.573], [0.938, 4.776, 11.355], [5.276, 5.245, 10.547], [9.922, 4.499, 5.836], [8.8, 5.603, 5.441], [1.813, 5.718, 7.684], [5.887, 7.891, 8.389], [9.933, 3.381, 19.87], [10.27, 5.759, 11.956], [8.008, 10.345, 11.751], [4.932, 5.23, 7.84], [3.539, 5.602, 5.618], [1.417, 7.773, 10.821], [8.065, 10.079, 15.599], [0.9, 5.006, 5.32], [4.785, 9.496, 10.241], [0.94, 8.98, 9.746], [7.724, 8.155, 10.116], [9.227, 8.257, 12.3], [4.967, 3.49, 5.925], [1.839, 7.519, 5.83], [9.918, 9.358, 10.02], [8.409, 1.913, 5.802], [7.998, 6.759, 7.677], [3.024, 1.074, 8.164], [6.078, 5.188, 22.043], [7.189, 3.438, 21.753], [4.535, 10.367, 19.415], [9.911, 10.435, 21.555], [6.032, 8.909, 19.92], [7.52, 1.689, 23.567], [7.45, 5.531, 13.142], [4.711, 1.685, 23.519], [9.91, 3.431, 21.551], [3.413, 10.435, 23.142], [3.474, 8.716, 19.366], [1.941, 10.434, 21.75], [7.191, 10.44, 21.754], [10.366, 10.081, 18.56], [0.826, 1.685, 22.032], [5.754, 5.234, 19.982], [0.828, 8.685, 22.035], [2.269, 8.686, 23.565], [2.268, 1.688, 23.558], [8.665, 3.435, 23.14], [0.828, 5.184, 22.033], [7.538, 6.318, 14.95], [4.18, 4.223, 14.03], [6.951, 7.875, 16.21], [6.078, 8.689, 22.041], [5.78, 3.129, 17.771], [4.26, 6.76, 19.53], [3.212, 3.219, 16.536], [4.662, 10.438, 21.559], [10.156, 6.865, 19.328], [7.24, 1.693, 18.274], [8.665, 10.437, 23.142], [7.522, 5.186, 23.569], [0.177, 7.304, 13.174], [9.963, 1.686, 23.512], [4.712, 5.186, 23.518], [1.94, 6.935, 21.751], [6.075, 1.688, 22.042], [0.724, 6.561, 17.825], [0.574, 2.226, 19.651], [3.414, 6.934, 23.143], [3.411, 3.435, 23.142], [7.022, 8.68, 18.119], [9.908, 6.934, 21.551], [4.712, 8.685, 23.515], [5.389, 7.258, 18.02], [2.268, 5.185, 23.564], [8.401, 10.445, 18.572], [0.429, 3.398, 16.807], [8.668, 6.935, 23.143], [7.522, 8.691, 23.569], [4.322, 8.968, 15.588], [5.058, 3.467, 15.777], [3.455, 1.784, 19.099], [4.66, 6.936, 21.558], [9.963, 5.183, 23.508], [4.66, 3.435, 21.56], [1.94, 3.437, 21.747], [9.964, 8.68, 23.511], [1.699, 8.261, 13.966], [0.491, 8.668, 19.821], [8.462, 7.514, 18.726], [3.145, 6.206, 16.0], [4.882, 7.067, 16.063], [0.053, 4.891, 19.845], [7.19, 6.939, 21.758], [1.909, 2.353, 17.838], [4.708, 3.551, 19.419], [1.292, 0.566, 17.636], [5.853, -0.007, 17.75], [5.961, 1.679, 19.948], [3.34, 5.016, 19.152], [5.548, 7.088, 14.116], [10.231, 9.056, 16.873], [3.726, 8.65, 13.573], [1.832, 1.83, 14.656], [5.633, 1.324, 11.267], [6.042, 10.287, 15.139], [9.844, 2.384, 14.333], [8.797, 4.653, 15.233], [7.398, 1.405, 11.283], [-0.052, 10.31, 14.584], [5.707, 1.802, 15.138], [7.924, 2.752, 12.148], [5.296, 5.51, 12.615], [9.129, 4.126, 13.029], [8.542, 2.972, 19.252], [6.116, 5.26, 15.901], [1.306, 7.174, 15.984], [3.831, 7.203, 12.034], [9.447, 3.17, 15.932], [2.108, 3.978, 14.577], [8.254, 2.21, 16.66]]}, "run_times": ["melt and quench of 2 cells with the learned potential PET-MAD, 64 runs (165 atoms): 2,014 to 6,081 s each on 4 vCPUs (AMD EPYC, Intel Xeon).", "r²SCAN relaxation, 128 runs (165 atoms): 111 to 1,196 s each on 16 vCPUs (AMD EPYC, Intel Xeon).", "HSE06 single point, 4 runs (165 atoms): 721 to 975 s each on 16 vCPUs (AMD EPYC, Intel Xeon)."]}